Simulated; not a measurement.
{"material": "HfO2 with V on 6.25% of the cation sites and N on 3.12% of the anion sites, stress-free", "series": ["Fluorite oxides with 2 V on cation sites and 2 N on anion sites, in a cell of 32 formula units, stress-free: the host changes", "HfO2 with 2 X on cation sites and 2 N on anion sites, in a cell of 32 formula units, stress-free: the element X changes", "HfO2 with n V on cation sites and n N on anion sites, in a cell of 32 formula units, stress-free: the number n changes"], "method": "Plane-wave PAW DFT in our DFT code, with static nuclei, in a neutral periodic cell of 32 formula units, Hf30V2O62N2. Structures were searched with the learned potential PET-MAD, which also proposed the steps, and relaxed on r²SCAN+rVV10's forces at the k-point (¼, ¼, ¼). Values in r²SCAN, PBEsol and LDA are each relaxed again in that functional, on its own lattice, and HSE06's are single points on the r²SCAN+rVV10 structures. Energies, gaps and charges are taken on four k-points that include Γ, after a search for lower electronic states, which also tries spin in the main method, and in the others if the gap is narrow. A gap is between the last filled and the first empty level there, a defect's included. The smooth cutoff is centred at 570 eV, or 510 eV in HSE06. The cell's edges are free and its angles held, but for the monoclinic phase's own. The polar phase's long axis is a, its polar and spacer layers alternate along b, and its polar axis is c. Space groups are those of the pure oxides. Each phase was tested for a plateau by relaxing its atoms further, towards 0.001 eV/Å, and then its cell if they moved, and any fall of over 0.5 meV per formula unit was kept. The cations are in one fixed quasi-random arrangement. Coordinations are Hoppe's effective ones, with their weighted bond lengths. PET-MAD tried each compensating vacancy or guest anion on each site in turn, separately in each stress-free phase. The search for the tetragonal phase leans against forms in which Hf and Zr lose their eighth bond, and of two searches for a sevenfold phase, one that keeps it whole is preferred to one that half collapses. Two cells' levels are lined up by the mean electrostatic potential at their O atoms. There is no vibrational, surface or interface energy.", "known_errors": ["The checks against measurements give mean differences, for r²SCAN+rVV10 unless another method is named. Our marks were set beforehand. A value's is in brackets, and changes between compositions or stresses have to be within 50% of their size, with 80% going the right way.", "The polar phase's lattice constants, against measured ones of HfO2 with Ce, Y or Zr and of ZrO2: 0.6% off on 16 values (mark 1%). This met our marks.", "The HSE06 gap, against a film of Hf0.5Zr0.5O2: 6% too high on 1 value (mark 10%). This met our marks.", "The tetragonal phase's energy over the monoclinic's at 0 K, against the heats of that change in hot HfO2 and ZrO2: 28% too high on 2 values (mark 30%); the change is 98% off. This missed our marks.", "Whether the dopants with which one lab found a high remanent polarisation (Y, La, Sr, Ba, Nd, Sm and Er) favour polar over monoclinic HfO2, at 6.25%, more than those with a low one (Al, Ga, In, Mg, Co and Ni): 42 of 42 pairs go the right way. This met our marks. The order within either group wasn't tested.", "Which way HfO2's phases move with more Y, Sr, Ba, Mg or Ce, against experiment: 5 of 6 go the right way. This met our marks. The wrong one is Mg's.", "Other dopants weren't checked, nor the effects of vacancies or strain.", "VASP's r²SCAN+rVV10 differs by 6% on 23 energies (of 36 meV per formula unit on average).", "In undoped crystals, on 33 energies (of 47 meV per formula unit on average), the differences from the RPA are 6% for r²SCAN+rVV10, 33% for r²SCAN, 13% for PBEsol, 35% for LDA and 50% for HSE06.", "A doped cell's stress-free phases are searched twice, the second time harder. So a lower form may remain.", "Another quasi-random arrangement of the dopants changed 84 energies between phases by 24% on average, and 28 meV per formula unit at most."], "energy_over_the_polar_phase_meV_per_formula_unit": {"monoclinic (P2₁/c)": {"r²SCAN+rVV10": -49.0, "r²SCAN": -64.7, "PBEsol": -65.9, "LDA": -54.6, "HSE06": -73.7, "methods_agree_on_the_sign": "yes"}, "antipolar orthorhombic (Pbca)": {"r²SCAN+rVV10": -12.0, "r²SCAN": -5.2, "PBEsol": -10.0, "LDA": -13.7, "HSE06": -0.2, "methods_agree_on_the_sign": "too close to tell"}, "tetragonal (P4₂/nmc)": {"r²SCAN+rVV10": 37.6, "r²SCAN": 37.4, "PBEsol": 34.3, "LDA": 34.0, "HSE06": 35.1, "methods_agree_on_the_sign": "yes"}, "non-polar orthorhombic (Pbcn)": {"r²SCAN+rVV10": 38.8, "r²SCAN": -1.3, "PBEsol": 37.5, "LDA": 92.3, "HSE06": -22.4, "methods_agree_on_the_sign": "no"}}, "lowest_of_these": {"r²SCAN+rVV10": "monoclinic", "r²SCAN": "monoclinic", "PBEsol": "monoclinic", "LDA": "monoclinic", "HSE06": "monoclinic"}, "r²SCAN+rVV10_over_the_polar_phase_in_two_other_quasi_random_arrangements_searched_once_meV_per_formula_unit": [{"monoclinic": -45.7, "antipolar": -11.8, "tetragonal": 50.5, "Pbcn": 36.5}, {"monoclinic": -43.4, "antipolar": -11.6, "tetragonal": 39.4, "Pbcn": 39.5}], "changes": {"from": "HfO2, stress-free", "the monoclinic (P2₁/c) phase's energy over the polar phase's, in meV per formula unit": {"r²SCAN+rVV10": -4.8, "r²SCAN": -3.0, "PBEsol": -5.1, "LDA": -5.0, "HSE06": -4.4, "methods_agree_on_the_sign": "yes"}, "the antipolar orthorhombic (Pbca) phase's energy over the polar phase's, in meV per formula unit": {"r²SCAN+rVV10": 7.8, "r²SCAN": 10.8, "PBEsol": 6.7, "LDA": 4.9, "HSE06": 13.2, "methods_agree_on_the_sign": "yes"}, "the tetragonal (P4₂/nmc) phase's energy over the polar phase's, in meV per formula unit": {"r²SCAN+rVV10": -43.7, "r²SCAN": -45.3, "PBEsol": -41.0, "LDA": -34.3, "HSE06": -42.1, "methods_agree_on_the_sign": "yes"}, "the non-polar orthorhombic (Pbcn) phase's energy over the polar phase's, in meV per formula unit": {"r²SCAN+rVV10": -27.1, "r²SCAN": -21.7, "PBEsol": -25.1, "LDA": -30.7, "HSE06": -18.3, "methods_agree_on_the_sign": "yes"}, "the polar phase's gap, in eV": {"r²SCAN+rVV10": -2.67, "r²SCAN": -2.64, "PBEsol": -2.4, "LDA": -2.28, "HSE06": -2.45, "methods_agree_on_the_sign": "yes"}, "the polar phase's last filled and first empty levels, in eV": {"HSE06": [0.23, -2.23]}}, "phases": {"polar orthorhombic (Pca2₁)": {"search": "PET-MAD relaxed 171 starts, of which 171 kept this phase, and r²SCAN+rVV10 refined 12.", "r²SCAN+rVV10": {"a_b_c_A": [5.242, 4.999, 5.035], "volume_per_cation_site_A3": 32.99, "by_element": {"V": {"coordination": 3.8, "bond_A": 1.831, "bader_charge_e": 2.19}, "Hf": {"coordination": 6.7, "bond_A": 2.126, "bader_charge_e": 2.73}, "O": {"coordination": 3.4, "bond_A": 2.118, "bader_charge_e": -1.35}, "N": {"coordination": 1.0, "bond_A": 1.642, "bader_charge_e": -1.19}}, "mean_anion_shifts_from_fluorite_A": {"tetragonal_along_a": 0.374, "polar_along_c": 0.271, "antipolar_along_c": 0.28}, "rms_shift_from_the_pure_phase_A": 0.1}, "r²SCAN": {"a_b_c_A": [5.265, 5.013, 5.051]}, "PBEsol": {"a_b_c_A": [5.237, 5.0, 5.032]}, "LDA": {"a_b_c_A": [5.175, 4.956, 4.984]}, "gap_eV": {"r²SCAN+rVV10": 2.31, "r²SCAN": 2.34, "PBEsol": 1.98, "LDA": 2.09, "HSE06": 3.69}, "lowest_sites_found": [{"what": "N", "bonded_sites": ["Hf", "Hf", "V"], "nearest_dopant_A": 2.0}, {"what": "N", "bonded_sites": ["Hf", "Hf", "V"], "nearest_dopant_A": 2.0}]}, "monoclinic (P2₁/c)": {"search": "PET-MAD relaxed 171 starts, of which 170 kept this phase, and r²SCAN+rVV10 refined 13.", "r²SCAN+rVV10": {"a_b_c_A": [5.263, 5.088, 5.155], "angles_deg": [90.0, 90.0, 99.3], "volume_per_cation_site_A3": 34.05, "by_element": {"V": {"coordination": 3.1, "bond_A": 1.771, "bader_charge_e": 2.17}, "Hf": {"coordination": 6.7, "bond_A": 2.125, "bader_charge_e": 2.72}, "O": {"coordination": 3.4, "bond_A": 2.117, "bader_charge_e": -1.35}, "N": {"coordination": 1.0, "bond_A": 1.618, "bader_charge_e": -1.13}}}, "r²SCAN": {"a_b_c_A": [5.296, 5.112, 5.152], "angles_deg": [90.0, 90.0, 99.5]}, "PBEsol": {"a_b_c_A": [5.269, 5.094, 5.15], "angles_deg": [90.0, 90.0, 99.7]}, "LDA": {"a_b_c_A": [5.21, 5.043, 5.117], "angles_deg": [90.0, 90.0, 99.7]}, "gap_eV": {"r²SCAN+rVV10": 2.55, "r²SCAN": 2.54, "PBEsol": 2.24, "LDA": 2.25, "HSE06": 3.87}, "last_filled_and_first_empty_levels'_shifts_from_the_polar_phase_eV": {"HSE06": [-0.05, 0.13]}, "lowest_sites_found": [{"what": "N", "bonded_sites": ["Hf", "Hf", "V"], "nearest_dopant_A": 2.1}, {"what": "N", "bonded_sites": ["Hf", "Hf", "V"], "nearest_dopant_A": 2.1}]}, "antipolar orthorhombic (Pbca)": {"search": "PET-MAD relaxed 171 starts, of which 171 kept this phase, and r²SCAN+rVV10 refined 10.", "r²SCAN+rVV10": {"a_b_c_A": [5.204, 4.973, 5.037], "volume_per_cation_site_A3": 32.58, "by_element": {"V": {"coordination": 3.1, "bond_A": 1.82, "bader_charge_e": 2.17}, "Hf": {"coordination": 6.8, "bond_A": 2.131, "bader_charge_e": 2.73}, "O": {"coordination": 3.4, "bond_A": 2.125, "bader_charge_e": -1.35}, "N": {"coordination": 1.0, "bond_A": 1.627, "bader_charge_e": -1.15}}}, "r²SCAN": {"a_b_c_A": [5.213, 4.989, 5.052]}, "PBEsol": {"a_b_c_A": [5.202, 4.973, 5.034]}, "LDA": {"a_b_c_A": [5.161, 4.929, 4.988]}, "gap_eV": {"r²SCAN+rVV10": 2.53, "r²SCAN": 2.52, "PBEsol": 2.23, "LDA": 2.26, "HSE06": 3.85}, "last_filled_and_first_empty_levels'_shifts_from_the_polar_phase_eV": {"HSE06": [-0.15, 0.01]}, "lowest_sites_found": [{"what": "N", "bonded_sites": ["Hf", "Hf", "V"], "nearest_dopant_A": 2.0}, {"what": "N", "bonded_sites": ["Hf", "Hf", "V"], "nearest_dopant_A": 2.0}]}, "tetragonal (P4₂/nmc)": {"search": "PET-MAD relaxed 179 starts, of which 174 kept this phase, and r²SCAN+rVV10 refined 15.", "r²SCAN+rVV10": {"a_b_c_A": [5.19, 5.045, 5.044], "volume_per_cation_site_A3": 33.02, "by_element": {"V": {"coordination": 4.0, "bond_A": 1.783, "bader_charge_e": 2.22}, "Hf": {"coordination": 6.5, "bond_A": 2.126, "bader_charge_e": 2.73}, "O": {"coordination": 3.1, "bond_A": 2.103, "bader_charge_e": -1.35}, "N": {"coordination": 1.1, "bond_A": 1.711, "bader_charge_e": -1.35}}, "rms_shift_from_the_pure_phase_A": 0.26, "share_of_Hf_and_Zr_with_eight_bonds_of_those_that_vacancies_allow": 0.7}, "r²SCAN": {"a_b_c_A": [5.214, 5.055, 5.056]}, "PBEsol": {"a_b_c_A": [5.182, 5.044, 5.043]}, "LDA": {"a_b_c_A": [5.121, 5.004, 5.002]}, "gap_eV": {"r²SCAN+rVV10": 2.89, "r²SCAN": 2.91, "PBEsol": 2.55, "LDA": 2.52, "HSE06": 4.1}, "last_filled_and_first_empty_levels'_shifts_from_the_polar_phase_eV": {"HSE06": [0.01, 0.42]}, "lowest_sites_found": [{"what": "N", "bonded_sites": ["Hf", "Hf", "Hf", "V"], "nearest_dopant_A": 2.1}, {"what": "N", "bonded_sites": ["Hf", "Hf", "Hf", "V"], "nearest_dopant_A": 2.1}]}, "non-polar orthorhombic (Pbcn)": {"search": "PET-MAD relaxed 171 starts, of which 171 kept this phase, and r²SCAN+rVV10 refined 8.", "r²SCAN+rVV10": {"a_b_c_A": [5.701, 4.88, 5.171], "volume_per_cation_site_A3": 35.97, "by_element": {"V": {"coordination": 4.2, "bond_A": 1.836, "bader_charge_e": 2.23}, "Hf": {"coordination": 5.8, "bond_A": 2.079, "bader_charge_e": 2.73}, "O": {"coordination": 2.9, "bond_A": 2.069, "bader_charge_e": -1.35}, "N": {"coordination": 1.0, "bond_A": 1.662, "bader_charge_e": -1.25}}}, "r²SCAN": {"a_b_c_A": [5.731, 4.882, 5.19]}, "PBEsol": {"a_b_c_A": [5.703, 4.883, 5.166]}, "LDA": {"a_b_c_A": [5.622, 4.865, 5.11]}, "gap_eV": {"r²SCAN+rVV10": 2.64, "r²SCAN": 2.63, "PBEsol": 2.32, "LDA": 2.35, "HSE06": 3.96}, "last_filled_and_first_empty_levels'_shifts_from_the_polar_phase_eV": {"HSE06": [-0.16, 0.11]}, "lowest_sites_found": [{"what": "N", "bonded_sites": ["Hf", "Hf", "V"], "nearest_dopant_A": 2.0}, {"what": "N", "bonded_sites": ["Hf", "Hf", "V"], "nearest_dopant_A": 2.0}]}}, "r²SCAN+rVV10_structure_of_the_polar_phase": {"cell_A": [[10.484, 0.0, 0.0], [0.0, 9.999, 0.0], [0.0, 0.0, 10.071]], "fractional_positions": {"V": "0.0248 0.9915 0.0068; 0.2255 0.4911 0.2599", "Hf": "0.0168 0.0099 0.5002; 0.9859 0.2379 0.2452; 0.9820 0.2407 0.7534; 0.0204 0.5117 0.0044; 0.0123 0.5088 0.5002; 0.9873 0.7405 0.2526; 0.9846 0.7428 0.7470; 0.2362 0.0138 0.2494; 0.2311 0.0065 0.7545; 0.2622 0.2425 0.9976; 0.2664 0.2398 0.5018; 0.2318 0.5102 0.7482; 0.2699 0.7395 0.0038; 0.2624 0.7385 0.4935; 0.5140 0.0112 0.9999; 0.5152 0.0086 0.4995; 0.4894 0.2453 0.2535; 0.4822 0.2446 0.7490; 0.5170 0.5118 0.9964; 0.5147 0.5095 0.4978; 0.4844 0.7427 0.2489; 0.4805 0.7431 0.7458; 0.7365 0.0089 0.2462; 0.7319 0.0123 0.7486; 0.7668 0.2433 0.9974; 0.7682 0.2426 0.4980; 0.7364 0.5079 0.2492; 0.7340 0.5124 0.7497; 0.7645 0.7459 0.0030; 0.7646 0.7443 0.4989", "O": "0.1419 0.1556 0.1335; 0.1169 0.1474 0.3792; 0.1344 0.1463 0.6306; 0.1039 0.1341 0.8843; 0.0653 0.4158 0.1885; 0.1852 0.4131 0.4250; 0.0661 0.4105 0.6769; 0.1806 0.4089 0.9246; 0.1473 0.6354 0.1343; 0.1096 0.6472 0.3820; 0.1316 0.6468 0.6276; 0.1151 0.6520 0.8805; 0.0671 0.9127 0.1721; 0.1813 0.9099 0.4234; 0.0666 0.9104 0.6776; 0.1861 0.9158 0.9410; 0.3871 0.1193 0.1256; 0.3672 0.1058 0.3749; 0.3822 0.1057 0.6252; 0.3603 0.1106 0.8746; 0.4359 0.3364 0.4363; 0.3152 0.3427 0.6788; 0.4310 0.3430 0.9313; 0.3998 0.6231 0.1129; 0.3564 0.6005 0.3619; 0.3805 0.6060 0.6177; 0.3652 0.6063 0.8696; 0.3192 0.8485 0.1782; 0.4316 0.8373 0.4311; 0.3125 0.8402 0.6780; 0.4310 0.8463 0.9226; 0.6381 0.1461 0.1244; 0.6176 0.1452 0.3734; 0.6324 0.1484 0.6233; 0.6082 0.1456 0.8747; 0.5669 0.4117 0.1782; 0.6825 0.4101 0.4275; 0.5654 0.4149 0.6812; 0.6854 0.4131 0.9275; 0.6418 0.6438 0.1244; 0.6144 0.6447 0.3734; 0.6325 0.6468 0.6229; 0.6152 0.6501 0.8737; 0.5673 0.9114 0.1771; 0.6823 0.9122 0.4284; 0.5649 0.9117 0.6777; 0.6846 0.9142 0.9310; 0.8952 0.0998 0.1121; 0.8682 0.1060 0.3686; 0.8835 0.1069 0.6203; 0.8520 0.1226 0.8631; 0.8194 0.3382 0.1791; 0.9342 0.3403 0.4270; 0.8172 0.3452 0.6755; 0.9342 0.3480 0.9303; 0.8894 0.6088 0.1255; 0.8639 0.6073 0.3748; 0.8828 0.6082 0.6244; 0.8668 0.6178 0.8763; 0.8165 0.8377 0.1856; 0.9323 0.8426 0.4299; 0.8166 0.8421 0.6816", "N": "0.3094 0.3709 0.1912; 0.9423 0.8705 0.9382"}}, "run_times": ["one phase's search with PET-MAD, and its r²SCAN+rVV10 relaxations in our DFT code, 20 runs (96 atoms): 576 to 6,494 s each on 8 vCPUs (AMD EPYC, Intel Xeon).", "tighter r²SCAN+rVV10 relaxations of the phases in our DFT code, 15 runs (96 atoms): 76 to 191 s each on 8 vCPUs (AMD EPYC, Intel Xeon).", "r²SCAN+rVV10 single points in our DFT code, with a search for lower electronic states and Bader charges (96 atoms): 3,360 s on 8 vCPUs (AMD EPYC).", "the phases, bands and saddle relaxed again in r²SCAN, in our DFT code, with steps from PET-MAD (96 atoms): 2,461 s on 8 vCPUs (Intel Xeon).", "tighter r²SCAN relaxations of the phases in our DFT code (96 atoms): 381 s on 8 vCPUs (AMD EPYC).", "r²SCAN single points in our DFT code, with a search for lower electronic states (96 atoms): 1,328 s on 8 vCPUs (Intel Xeon).", "the phases, bands and saddle relaxed again in PBEsol, in our DFT code, with steps from PET-MAD (96 atoms): 1,907 s on 8 vCPUs (Intel Xeon).", "tighter PBEsol relaxations of the phases in our DFT code (96 atoms): 561 s on 8 vCPUs (Intel Xeon).", "PBEsol single points in our DFT code, with a search for lower electronic states (96 atoms): 665 s on 8 vCPUs (Intel Xeon).", "the phases, bands and saddle relaxed again in LDA, in our DFT code, with steps from PET-MAD (96 atoms): 2,752 s on 8 vCPUs (Intel Xeon).", "tighter LDA relaxations of the phases in our DFT code (96 atoms): 263 s on 8 vCPUs (Intel Xeon).", "LDA single points in our DFT code, with a search for lower electronic states (96 atoms): 389 s on 8 vCPUs (Intel Xeon).", "HSE06 single points in our DFT code, with a search for lower electronic states (96 atoms): 2,873 s on 16 vCPUs (AMD EPYC).", "r²SCAN+rVV10 single points in our DFT code, with a search for lower electronic states, 2 runs (96 atoms): 972 to 1,480 s each on 8 vCPUs (Intel Xeon).", "HSE06 single points in our DFT code, with a search for lower electronic states (96 atoms): 93 s on one H100."]}